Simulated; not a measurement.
{"formula": "GaP", "space_group": "F-43m", "property": "point defect", "of": {"defect": "Si on P's site"}, "method": {"name": "r²SCAN supercell at one k-point, searched from several starting structures in PBEsol, corrected for its size, and set against HSE06's band edges, with the energies of the states that are stable or nearly so from a larger supercell of 128 atoms", "program": "VASP 6.6.1, with our DFT code for the band edges and the permittivity, and pydefect 0.10.1 for the correction", "known_error": "Twenty-four acceptors' levels were 0.26 eV from measured ones on average, and mostly too deep; formation energies were 0.5 eV off for Schottky and Frenkel pairs, nearly all in halides, and a like calculation of neutral oxygen vacancies was 0.8 eV off; those tests had no larger supercell, with which 21 acceptors' error fell from 0.22 to 0.16 eV."}, "notes": ["Charges from +1 to −1 were calculated, in a supercell of 54 atoms whose images lie 11.6 Å apart. There, at one mean-value k-point, away from Γ, VASP relaxed seven defect structures with PBEsol, and then, with r²SCAN, the best at each charge that the defect held. A relaxation stops, often at its first step in the second functional, once it is predicted to gain under 4 meV more in the first or 8 meV in the second, and that gain is counted. One that runs out of steps may have up to 50 meV left. The size correction (after Kumagai and Oba) uses a static permittivity of 11.4.", "Only the nearest neighbours are listed, so longer bonds may be left out.", "The remaining notes are on the crystal's structure and ground state.", "The gap in r²SCAN is typically 20 to 30% too narrow, by our tests."], "caution": "Some of these results are doubtful; see the notes after them.", "structure": {"cell": {"a": 5.452}, "sites": [["Ga", "4a", 0, 0, 0], ["P", "4c", 0.25, 0.25, 0.25]], "relaxed_in": "r²SCAN", "starting_structure": "a measured one from the Crystallography Open Database"}, "values": {"host_band_gap_eV": 2.27, "stable_charges": [0, -1], "transition_levels": [{"charges": "0/-1", "above_valence_band_eV": 0.21, "below_conduction_band_eV": 2.05}], "formation_energy_with_fermi_level_at_valence_band_top_eV": {"0": 1.34, "-1": 1.56}, "formation_energy_with_fermi_level_in_mid_gap_eV": 0.43, "growth_for_these_energies": {"favours_the_defect": "most", "chemical_potentials_from_elements_at_0_K_eV": {"Si": 0.0, "P": -1.05}, "in_equilibrium_with": ["elemental Ga", "elemental Si"]}, "unpaired_electrons": {"0": 1, "-1": 0}}, "measured": ["Measured on GaP (zincblende, F-43m): defect level above the valence band 0.203 eV (for Si, acceptor).", "Measured on GaP (zincblende, F-43m): defect level above the valence band 0.21 eV (for Si, acceptor, P site).", "Measured on GaP (F-43m): defect level above the valence band 0.203 eV (for Si, acceptor, on P site)."], "ground_state": {"method": "r²SCAN", "program": "our DFT code", "energy_above_hull_meV_per_atom": 0, "magnetic_order": "none"}, "notes_on_the_results": {"notes": ["Aligned by the mean electrostatic potential, HSE06's valence-band top lies 0.25 eV below r²SCAN's, and its conduction-band bottom 0.16 eV above r²SCAN's, whose gap is 1.85 eV with the supercell's settings. Unless it is said below, a deep level stays put while those edges move, so its depth changes by that edge's shift.", "With r²SCAN, VASP also relaxed the states that are stable or nearly so in a larger supercell, of 128 atoms whose images lie 15.4 Å apart, and corrected them likewise. That changed their energies by +0.09 eV at +1, +0.08 eV at 0 and −0.02 eV at −1. The results include those changes, while the structures, the relaxation that follows a capture and any other state's energy are the first cell's. Counting from the valence-band top, the first cell alone gave (0/−1) at 0.31 eV.", "At a charge of 0 the hole has a wide orbital made of the band's own states, so that hole's energy is counted from the valence-band top, and moves with it from r²SCAN to HSE06.", "At a charge of −1, it has 4 Ga at 2.34 Å, where P had 4 Ga at 2.36 Å. At a charge of 0, with one unpaired electron and 43% of the atoms' spin on one Si, two P and two Ga, it has 4 Ga at 2.33 to 2.38 Å, where P had 4 Ga at 2.36 Å.", "The following capture's numbers are only for information, and aren't settled, since a carrier has a wide orbital, which so small a cell confines. At a charge of 0 the defect can capture an electron from the conduction-band bottom, which frees 2.05 eV. The atoms then move, by 0.8 amu^½ Å in mass-weighted distance, and give 0.10 eV to phonons, so the emission peaks at 1.95 eV. Of that relaxation, 0.04 eV is the correction for the cell's size, mostly for the ions' polarisation beyond it. The motion and its forces are only those within the cell. They relax too little within the cell for the phonons' energy to be told from noise, but by a classical estimate the band is 0.17 eV wide at half its height at 300 K. As it came, that energy is 39 meV, for a Huang–Rhys factor of 2.5, which is only for information. The two states' parabolas cross 9.6 eV up, which is the classical barrier to capture without light. Any error in HSE06's gap passes into these energies.", "These further numbers aren't settled. At a charge of 0 the search for a trapped hole found one that is bound by 0.52 eV, but only 16% of it lies on its leading atom. The distortion that traps the hole costs 0.27 eV, so that its light would peak at 1.48 eV.", "With the Fermi level at the valence-band top, the formation energy is 1.38 eV at a charge of +1. By these runs that charge is never stable, and in a larger cell the defect may not keep it.", "With the Fermi level less than 0.71 eV below the conduction-band bottom its energy is below zero, so it would form until it had pushed the Fermi level back."]}, "run_times": {"this_property": ["Our DFT code, r²SCAN single point (2 atoms, 6×6×6 k-mesh): 5 s on 4 vCPUs (Intel Xeon).", "Our DFT code, HSE06 single point with band energies (2 atoms, 6×6×6 k-mesh, bands at 2 k-points): 8 s on 16 vCPUs (AMD EPYC).", "Our DFT code, r²SCAN single point with band energies (2 atoms, 432 k-points, bands at 4 k-points): 2 s on 4 vCPUs (AMD EPYC 9R45).", "Our DFT code, r²SCAN DFPT Γ-point phonons, permittivity and Born charges with their ground state (2 atoms, 7×7×7 k-mesh, 12×12×12 k-mesh for the density and further k-points of its own for the field's response): 9 s on 4 vCPUs (Intel Xeon 6975P-C).", "pydefect, finite-size charge corrections, 16 runs: 2 to 3 s each on 4 vCPUs (AMD EPYC), summing to 34 s.", "Its runs, timed or not, include those on the perfect crystal, and any on an element, but not those behind its hull of competing phases."]}}